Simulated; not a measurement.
{"formula": "SrCa8As6", "space_group": "R-3", "property": "point defect", "of": {"defect": "La on Sr's site"}, "method": {"name": "r²SCAN+rVV10 supercell at one k-point, searched from several starting structures in PBEsol, corrected for its size, and set against HSE06's band edges", "program": "VASP 6.6.1, with our DFT code for the band edges and the permittivity, and pydefect 0.10.1 for the correction"}, "notes": ["Charges from +1 to −3 were calculated, in a supercell of 60 atoms whose images lie 12.0 Å apart. There, at one mean-value k-point, away from Γ, VASP relaxed 20 defect structures with PBEsol, and then, with r²SCAN+rVV10, the best at each charge that the defect held. A relaxation stops, often at its first step in the second functional, once it is predicted to gain under 4 meV more in the first or 8 meV in the second, and that gain is counted. One that runs out of steps may have up to 50 meV left. The size correction (after Kumagai and Oba) uses a static permittivity of 12.7 to 16.7 by axis.", "The remaining notes are on the crystal's structure and ground state.", "The gap in r²SCAN+rVV10 is typically 20 to 30% too narrow, by our tests."], "caution": "Some of these results are doubtful; see the notes after them.", "structure": {"cell": {"a": 8.282, "c": 21.805}, "sites": [["Sr", "3a", 0, 0, 0], ["Ca", "6c", 0, 0, 0.333], ["Ca", "18f", 0.0006, 0.335, 0.7816], ["As", "18f", 0.0008, 0.3375, 0.9224]], "relaxed_in": "r²SCAN+rVV10", "starting_structure": "a calculated one from the Alexandria database"}, "values": {"host_band_gap_eV": 2.05, "stable_charges": [1, 0], "further_charges_may_be_stable": true, "transition_levels": [{"charges": "+1/0", "above_valence_band_eV": null, "below_conduction_band_eV": null}], "formation_energy_with_fermi_level_at_valence_band_top_eV": {"+1": -0.77, "0": null, "-1": 3.09, "-2": 5.23}, "formation_energy_with_fermi_level_in_mid_gap_eV": 0.26, "growth_for_these_energies": {"favours_the_defect": "most", "chemical_potentials_from_elements_at_0_K_eV": {"La": -0.98, "Sr": -0.55}, "in_equilibrium_with": ["the phases into which the crystal would decompose, in its place", "solid Ca₃As₂ from our own calculations", "solid SrCa₂As₂ (structure by analogy)", "solid Ca₅As₃ from the Materials Project", "solid Ca₃LaAs₃ from Alexandria"]}, "unpaired_electrons": {"+1": 0, "0": 1}}, "ground_state": {"method": "r²SCAN+rVV10", "program": "our DFT code", "energy_above_hull_meV_per_atom": 20, "magnetic_order": "none"}, "notes_on_the_results": {"notes": ["Aligned by the mean electrostatic potential, HSE06's valence-band top lies 0.16 eV below r²SCAN+rVV10's, and its conduction-band bottom 0.19 eV above r²SCAN+rVV10's, whose gap is 1.69 eV with the supercell's settings. Unless it is said below, a deep level stays put while those edges move, so its depth changes by that edge's shift.", "It isn't known whether the defect can turn negative.", "At a charge of +1, it has 6 As at 3.17 Å and 6 Ca at 3.79 Å, where Sr had 6 As at 3.27 Å and 6 Ca at 3.72 Å. At a charge of 0, with one unpaired electron and 34% of the atoms' spin on one La, it has 6 As at 3.17 to 3.20 Å and 6 Ca at 3.78 Å, where Sr had 6 As at 3.27 Å and 6 Ca at 3.72 Å.", "These energies put the crystal 20 meV per atom above its competing phases of other formulas, which is within the functional's error, so it is taken as level with them, which narrows the chemical potentials' range or fixes them.", "The following capture's numbers are only for information, and aren't settled, since the energy of one of its two charges isn't. At a charge of 0 the defect can capture a hole from the valence-band top, which frees 1.74 eV. The atoms then move, by 1.0 amu^½ Å in mass-weighted distance, and give 0.13 eV to phonons, so the emission peaks at 1.61 eV. Of that relaxation, 0.10 eV is the correction for the cell's size, mostly for the ions' polarisation beyond it. The motion and its forces are only those within the cell. They relax too little within the cell for the phonons' energy to be told from noise, but by a classical estimate the band is 0.19 eV wide at half its height at 300 K. As it came, that energy is 22 meV, for a Huang–Rhys factor of 5.7, which is only for information. The two states' parabolas cross 5.1 eV up, which is the classical barrier to capture without light. Any error in HSE06's gap passes into these energies.", "Where La has a partly filled d or f shell, its levels are less sure, since r²SCAN misplaces such a shell. At a charge of −1 the extra electrons spread widely from each of the search's usual starting structures that settled in PBEsol, whose conduction band lies too low. So four distorted starting structures were relaxed again at a k-point where that band lies 0.08 eV higher. None gave a settled structure with those electrons localised in the gap. A DX centre isn't ruled out.", "At a charge of 0 the electron settles on La, whose empty 4f levels r²SCAN puts too low, so that charge's energy and levels aren't settled.", "These numbers aren't settled, and are only for information. With the Fermi level at the valence-band top, the formation energy came out at 0.97 eV at a charge of 0. Counted from the valence-band top, the runs put the level (+1/0) at 1.74 eV.", "With the Fermi level at the valence-band top, the formation energy is 8.22 eV at a charge of −3. By these runs that charge is never stable, and in a larger cell the defect may not keep it.", "With the Fermi level less than 0.77 eV above the valence-band top its energy is below zero, so it would form until it had pushed the Fermi level back.", "At a charge of −1 and −2, where it isn't stable, the last carriers may be the band's own, which only so small a cell holds near the defect. Only the nearest neighbours are listed, so longer bonds may be left out."], "on_the_method": {"known_error": "Twenty donors' levels were 0.15 eV from measured ones on average, but the seven deeper than 0.1 eV were 0.4 off and the worst 1.4; formation energies were 0.5 eV off for Schottky and Frenkel pairs, nearly all in halides, and a like calculation of neutral oxygen vacancies was 0.8 eV off."}}, "run_times": {"this_property": ["Our DFT code, r²SCAN single point, 2 runs (15 atoms): 11 s (3×3×3 k-mesh) and 18 s (98 k-points) on 4 vCPUs (AMD EPYC).", "Our DFT code, r²SCAN single point with band energies, 2 runs (15 atoms, 3×3×3 k-mesh): 10 s (bands at 31 k-points) and 11 s (bands at 44 k-points) on 16 vCPUs (AMD EPYC).", "Our DFT code, r²SCAN single point with band energies (15 atoms, 3×3×3 k-mesh, bands at 7 k-points): 15 s on 4 vCPUs (AMD EPYC).", "Our DFT code, HSE06 single point with band energies (15 atoms, 3×3×3 k-mesh, bands at 4 k-points): 1.8 min on 16 vCPUs (AMD EPYC).", "Our DFT code, r²SCAN single point with band energies (15 atoms, 4×4×4 k-mesh, bands at 4 k-points): 9 s on 4 vCPUs (AMD EPYC).", "Our DFT code, r²SCAN DFPT Γ-point phonons, permittivity and Born charges with their ground state (15 atoms, 50 k-points, further k-points of its own for the field's response): 70 s on 16 vCPUs (Intel Xeon).", "pydefect, finite-size charge corrections, 24 runs: 2 to 3 s each on 4 vCPUs, summing to 49 s.", "Its runs, timed or not, include those on the perfect crystal, and any on an element, but not those behind its hull of competing phases."]}}